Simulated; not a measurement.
{"formula": "NbBO4", "space_group": "I4_1/amd", "property": "Seebeck coefficient against doping and temperature", "of": {"carriers": "electrons"}, "method": {"name": "Boltzmann equation at a constant relaxation time, on HSE06's bands with spin–orbit coupling, as our own script fitted them to its levels and r²SCAN's", "program": "The DFT code and BoltzTraP2 26.3.1"}, "notes": ["BoltzTraP2 interpolated the bands from 159 k-points that symmetry leaves distinct, and misses further points near the edges by about 1 meV.", "Each mass is that of one parabolic band with as many electrons and the same conductivity or Seebeck coefficient.", "The values without an axis are for grains of all orientations side by side.", "While one sign of carrier conducts, the coefficient depends on how the relaxation time changes with energy, and not on its length. The second set of values has scattering in proportion to the density of states, which in doped crystals missed measurements by more, nearly always falling short, and sometimes had the wrong sign.", "Doping only moves the Fermi level in the static crystal's bands, which is crude at 10²¹ per cm³. Phonon drag and polarons are left out, and whether the crystal can be so doped or so heated isn't calculated.", "The remaining notes are on the crystal's structure and ground state.", "In a wide-gap oxide of Ti, V, Nb, Ta, Mo or W, the gap in r²SCAN is typically 0 to 15% below the measured edge of absorption, by our tests."], "caution": "Some of these results are doubtful; see the notes after them.", "values": {"net_doping_per_cm3": [1e+18, 1e+19, 1e+20, 1e+21], "seebeck_coefficient_microvolt_per_K": {"300 K": [-760, -561, -363, -171], "600 K": [-826, -627, -429, -231], "900 K": [-853, -654, -456, -256]}, "seebeck_coefficient_with_scattering_by_density_of_states_microvolt_per_K": {"300 K": [-730, -532, -334, -140], "600 K": [-805, -607, -409, -216], "900 K": [-856, -657, -459, -265]}, "seebeck_coefficient_by_axis_microvolt_per_K": {"a": {"300 K": [-773, -574, -376, -180], "600 K": [-830, -632, -433, -233], "900 K": [-854, -655, -457, -256]}, "c": {"300 K": [-729, -530, -333, -146], "600 K": [-813, -614, -417, -224], "900 K": [-850, -652, -454, -256]}}, "conductivity_over_relaxation_time_1e18_per_ohm_m_s": {"300 K": [0.006, 0.06, 0.6, 6.4], "600 K": [0.0064, 0.064, 0.64, 6.4], "900 K": [0.0061, 0.061, 0.61, 6.1]}, "conductivity_over_relaxation_time_by_axis_1e18_per_ohm_m_s": {"a": {"300 K": [0.0063, 0.063, 0.64, 7.2], "600 K": [0.0072, 0.072, 0.72, 7.4], "900 K": [0.007, 0.07, 0.7, 7.0]}, "c": {"300 K": [0.0054, 0.054, 0.53, 4.9], "600 K": [0.0047, 0.047, 0.47, 4.5], "900 K": [0.0044, 0.044, 0.44, 4.3]}}, "fermi_level_above_the_conduction_band_bottom_eV": {"300 K": [-0.17, -0.11, -0.05, 0.03], "600 K": [-0.38, -0.26, -0.14, -0.01], "900 K": [-0.61, -0.43, -0.25, -0.06]}, "conductivity_mass_in_electron_masses": {"300 K": [4.7, 4.7, 4.7, 4.4], "600 K": [4.4, 4.4, 4.4, 4.4], "900 K": [4.6, 4.6, 4.6, 4.6]}, "seebeck_mass_in_electron_masses": {"300 K": [7.9, 7.9, 7.8, 7.4], "600 K": [6.5, 6.5, 6.5, 6.2], "900 K": [5.4, 5.4, 5.4, 5.1]}, "highest_power_factor_over_relaxation_time_1e10_W_per_m_K2_s": {"300 K": 19, "600 K": 34, "900 K": 40}, "doping_at_that_power_factor_per_cm3": {"300 K": 1e+21, "600 K": 1e+21, "900 K": 1e+21}, "seebeck_coefficient_at_that_power_factor_microvolt_per_K": {"300 K": -171, "600 K": -231, "900 K": -256}, "gap_of_these_bands_eV": 4.24}, "structure": {"origin_choice": 2, "cell": {"a": 6.238, "c": 5.474}, "sites": [["Nb", "4a", 0, 0.75, 0.125], ["B", "4b", 0, 0.25, 0.375], ["O", "16h", 0, 0.0719, 0.2]], "relaxed_in": "r²SCAN", "starting_structure": "a measured one from the Crystallography Open Database"}, "ground_state": {"method": "r²SCAN", "program": "dft", "energy_above_hull_meV_per_atom": 0, "magnetic_order": "none"}, "notes_on_the_results": {"notes": ["The bands are r²SCAN's, corrected by a fit to HSE06's own levels at 52 k-points. Near the edges the fit misses a point that is left out of it by about 2 meV, on average.", "The bands have a gap of 4.24 eV, against a gap of 3.12 eV in r²SCAN with spin–orbit coupling.", "Within 0.3 eV of their bottom, the conduction bands have minima at Γ (one valley).", "The highest power factor is sought among the dopings of 10¹⁷ to 10²¹ per cm³ that give the coefficient the carriers' own sign, and leave the Fermi level within 0.5 eV of the gap. At 300, 600 and 900 K it is still rising at one of those limits."], "on_the_method": {"known_error": "In our only tests with gaps over 1 eV in r²SCAN, on three oxides and TiCoSb, whose gaps reach 2.2 eV, it fell short of all 14 measured coefficients, typically by a third."}}, "run_times": {"this_property": ["r²SCAN+SOC single point with band energies, 3 runs (12 atoms, 5×5×5 k-mesh): from 6 s (bands at 16 k-points) to 23 s (bands at 131 k-points) on 16 vCPUs (AMD EPYC), summing to 39 s.", "r²SCAN+SOC single point with band energies (12 atoms, 5×5×5 k-mesh, bands at 9 k-points): 10 s on 4 vCPUs (AMD EPYC).", "Gaussian-process model of a hybrid's correction to the bands, 3 runs: 1 to 2 s each on 4 vCPUs (Intel Xeon), summing to 4 s.", "HSE06+SOC single point with band energies, 2 runs (12 atoms, 45 k-points, light settings): 67 s (bands at 19 k-points) and 2.5 min (bands at 24 k-points) on 16 vCPUs.", "BoltzTraP2, band interpolation and Boltzmann transport (12 atoms, 11 bands, 159 irreducible k-points): 8 s on 4 vCPUs (Intel Xeon).", "BoltzTraP2, band interpolation and search for valleys (12 atoms, 11 bands, 159 irreducible k-points): 3 s on 4 vCPUs (Intel Xeon).", "Together these used 70 vCPU-minutes."]}}